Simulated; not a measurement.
{"formula": "K2PbHfTe4", "space_group": "P2/m", "property": "orbital make-up of the electronic states", "method": {"name": "r²SCAN+rVV10, with Löwdin's projections of the states", "program": "our DFT code", "known_error": "In our tests on 61 crystals, our DFT code and VASP agreed within 0.05 eV on a centre and 1 point on a share nine times in ten, but another choice of orbitals often changes a share by 10 to 60% of itself, and typically moves a centre by 0.1 eV, or by 0.3 for an early metal's d and 0.7 for a metal's p."}, "notes": ["Our DFT code projects the states on free atoms' orbitals, made orthogonal by Löwdin's method, and our own script averages over energy, so counts and shares are approximate.", "A shell's centre is the mean energy of the middle 80% of its filled states, over all its element's atoms, and its marks are the means around their 10% and 90% points. Its count includes its share of the bonds, so a formally empty shell has one too.", "Energies are from the valence-band top, and states are counted down to −17 eV. A shell may have gaps between its marks, so its centre is a mean and needn't be a level. Weight in a distant band can pull a mark far out, and the centre too.", "The shares of the highest filled and the lowest empty state are means over any states that are degenerate with them. Those within 0.3 eV can differ, since a flatter band nearby can outweigh that state.", "The rest of the states lies in shells that aren't named, such as most elements' outer s, or in no orbital, as between the atoms. Most metals' empty p shells aren't projected on, so their neighbours' counts and shares take in part of that weight.", "These states are calculated without spin–orbit coupling, which would split Hf 5d, Pb 6p and Te 5p.", "The remaining notes are on the crystal's structure and ground state.", "Without spin–orbit coupling, the gap in r²SCAN+rVV10 of a compound of Pb, Bi or Po can be far wider than the real one, as it is in PbTe and Bi₂Te₃.", "With spin–orbit coupling a gap in r²SCAN+rVV10 is usually too narrow, so it needn't be nearer the real one than the gap without."], "structure": {"cell": {"a": 7.876, "b": 4.367, "c": 8.367, "beta": 106.51}, "sites": [["K", "1a", 0, 0, 0], ["K", "1e", 0.5, 0.5, 0], ["Pb", "1f", 0, 0.5, 0.5], ["Hf", "1g", 0.5, 0, 0.5], ["Te", "2m", 0.2662, 0, 0.7103], ["Te", "2n", 0.2885, 0.5, 0.2995]], "relaxed_in": "r²SCAN+rVV10", "starting_structure": "a calculated one from the Alexandria database"}, "values": {"filled_shells": {"K 3p": {"electrons_per_atom": 6.0, "centre_eV": -14.43, "lower_mark_eV": -14.8, "upper_mark_eV": -14.0}, "Pb 6s": {"electrons_per_atom": 1.9, "centre_eV": -7.41, "lower_mark_eV": -10.4, "upper_mark_eV": -1.3}, "Pb 6p": {"electrons_per_atom": 1.8, "centre_eV": null, "lower_mark_eV": null, "upper_mark_eV": -1.4}, "Hf 5d": {"electrons_per_atom": 2.6, "centre_eV": null, "lower_mark_eV": null, "upper_mark_eV": -1.3}, "Te 5s": {"electrons_per_atom": 1.8, "centre_eV": -10.81, "lower_mark_eV": -11.5, "upper_mark_eV": -8.9}, "Te 5p": {"electrons_per_atom": 4.7, "centre_eV": -2.26, "lower_mark_eV": -3.9, "upper_mark_eV": -0.8}}, "shares_within_0.3_eV_of_the_valence_band_top_percent": {"Te 5p": 75, "Pb 6s": 15, "Hf 5d": 5, "Pb 6p": 1, "the rest": 4}, "shares_within_0.3_eV_of_the_conduction_band_bottom_percent": {"Hf 5d": 79, "Te 5p": 8, "Te 5s": 1, "the rest": 11}, "shares_of_the_highest_filled_state_percent": {"Te 5p": 78, "Pb 6s": 18, "the rest": 4}, "shares_of_the_lowest_empty_state_percent": {"Hf 5d": 82, "Te 5p": 3, "Te 5s": 1, "the rest": 15}}, "ground_state": {"method": "r²SCAN+rVV10", "program": "our DFT code", "energy_above_hull_meV_per_atom": 6, "magnetic_order": "none"}, "notes_on_the_results": {"notes": ["Part of Pb 6p lies far down, among the s bands, which pull its lower mark down to −10.8 eV, and can pull its centre too, which comes out at −3.71 eV, so neither is given as a value.", "Part of Hf 5d lies far down, among the s bands, which pull its lower mark down to −8.3 eV, and can pull its centre too, which comes out at −2.93 eV, so neither is given as a value.", "The highest energy at which K 3p holds most of the states is −14.00 eV, and the next band begins 0.35 eV above that."]}, "run_times": {"this_property": ["Our DFT code, r²SCAN+rVV10 single point with density of states (8 atoms, 112 k-points, 728-point k-mesh for the density of states): 37 s on 16 vCPUs (Intel Xeon)."]}}